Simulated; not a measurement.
{"formula": "Y2SnSe4", "space_group": "Fd-3m", "property": "effective masses", "method": {"name": "r²SCAN+rVV10 without spin–orbit coupling or phonons, as the bare bands' conductivity masses, averaged over each edge's carriers at 300 K", "program": "The DFT code and BoltzTraP2 26.3.1", "known_error": "In our tests against HSE06 with spin–orbit coupling, r²SCAN's mean masses were 8% off for the electrons of 12 semiconductors and 13% off for the holes of nine, which were mostly too light."}, "notes": ["The distance to the next band is the least at one k-point, among the states within 0.1 eV of the edge.", "Spin–orbit coupling on its heavy atoms can change the masses markedly.", "Spin–orbit coupling splits a degenerate valence top, and in our tests on nine cubic crystals made the holes' density-of-states mass 1.8 times lighter.", "Coordinates of k are in the reciprocal axes of the conventional cell.", "The remaining notes are on the crystal's structure and ground state.", "The gap in r²SCAN+rVV10 is typically 20 to 30% too narrow, by our tests."], "caution": "Some of these results are doubtful; see the notes after them.", "values": {"electron_mass_mₑ": 0.65, "electron_density_of_states_mass_mₑ": 1.7, "effective_density_of_conduction_states_at_300_K_per_cm3": 5.4e+19, "conduction_bottom_at": "Γ", "distance_to_the_next_conduction_band_eV": 0.0, "hole_mass_mₑ": 0.62, "hole_density_of_states_mass_mₑ": 4.5, "effective_density_of_valence_states_at_300_K_per_cm3": 2.4e+20, "valence_top_at": "W", "distance_to_the_next_valence_band_eV": 0.0}, "structure": {"origin_choice": 2, "cell": {"a": 11.976}, "sites": [["Y", "16c", 0, 0, 0], ["Sn", "8b", 0.375, 0.375, 0.375], ["Se", "32e", 0.2386, 0.2386, 0.2386]], "relaxed_in": "r²SCAN+rVV10", "starting_structure": "a calculated one from the Open Quantum Materials Database"}, "ground_state": {"method": "r²SCAN+rVV10", "program": "dft", "energy_above_hull_meV_per_atom": 84, "magnetic_order": "none"}, "notes_on_the_results": {"notes": ["Two bands meet at the conduction bottom, to within 5 meV.", "Two bands meet at the valence top, to within 5 meV.", "HSE06 puts the conduction bottom near k = (1, 0.24, 0.24), so the electrons' masses may differ from these."]}, "run_times": {"this_property": ["r²SCAN+rVV10 single point with band energies, 2 runs (14 atoms, 3×3×3 k-mesh): 8 s (bands at 1 k-point) and 10 s (bands at 10 k-points) on 4 vCPUs.", "r²SCAN+rVV10 single point with band energies, 5 runs (14 atoms, 3×3×3 k-mesh): from 16 s (bands at 65 k-points) to 31 s (bands at 320 k-points) on 16 vCPUs (AMD EPYC), summing to 1.8 min.", "BoltzTraP2, band interpolation and Boltzmann transport (14 atoms, 7 bands, 496 irreducible k-points): 8 s on 4 vCPUs (AMD EPYC).", "Together these used 31 vCPU-minutes."]}}